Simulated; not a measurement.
{"formula": "CuCl", "space_group": "F-43m", "property": "the electronic and static permittivities, Born charges and optical vibrations at Γ", "method": {"name": "the dielectric response, starting from the crystal as relaxed in B3LYP", "program": "our DFT code", "run_in": "B3LYP", "as_run": ["Our DFT code calculated the response to a field and the vibrations at Γ by perturbation theory in B3LYP, for the relaxed crystal."], "by_quantity": ["birefringence: B3LYP, of the electrons alone, at long wavelengths; in size", "refractive index: B3LYP, of the electrons alone, at long wavelengths"], "in_general": "Perturbation theory gives the electronic permittivity and, except in most magnets, the Born charges. Where it can't take the ground state's functional, another stands in. Harmonic vibrations give the ions' part. Against measurements, r²SCAN's electronic permittivity was typically 5% off (HSE06's 2%), at worst 31% high or 66% low, and the top frequency 3%. Across 120 crystals, r²SCAN's static permittivity was typically 4% off below 20, and 21% above. Our DFT code gives the electrons' response and force constants. A repeat uses VASP. Our own scripts take slopes where runs give only forces or Berry phases, impose symmetry and sum rules, find the modes, and apply Gonze and Lee's formulas."}, "notes": ["Our DFT code calculated the response to a field and the vibrations at Γ by perturbation theory in B3LYP, for the relaxed crystal."], "structure": {"cell": {"a": 5.545}, "sites": [["Cu", "4a", 0, 0, 0], ["Cl", "4c", 0.25, 0.25, 0.25]], "relaxed_in": "B3LYP", "starting_structure": "a measured one from the Crystallography Open Database"}, "values": {"electronic_permittivity": 3.59, "static_permittivity": 7.9, "refractive_index": 1.894, "birefringence": 0, "lowest_optical_vibration_at_Γ_in_cm⁻¹": 124, "highest_vibration_at_Γ_without_the_longitudinal_shift_in_cm⁻¹": 124, "highest_vibration_at_Γ_with_the_longitudinal_shift_in_cm⁻¹": 184}, "notes_on_the_results": {"notes": ["Electronic permittivity ε∞, with the ions held: 3.59. Well below the gap and above the vibrations, the mean gives a refractive index of 1.894.", "Born charges in e, as means over directions: Cu +1.14, Cl −1.14.", "Static permittivity, with the ions free and the cell held: 7.88. The ions' part comes from the vibration at 124 cm⁻¹, whose kinetic energy is 64% Cl and 36% Cu.", "Optical vibrations at Γ, without the longitudinal shift, in cm⁻¹: 124* (×3). Those marked * are infrared-active. With the field that a long polar wave brings, the highest frequency in any direction is 184 cm⁻¹."]}, "run_times": {"this_calculation": ["Our DFT code, B3LYP DFPT Γ-point phonons with their ground state (2 atoms, 1,024 k-points): 95 s on 16 vCPUs (Intel Xeon).", "Our DFT code, B3LYP single point (2 atoms, 6×6×6 k-mesh): 3 s on 16 vCPUs (Intel Xeon).", "Our DFT code, B3LYP DFPT permittivity and Born charges with their ground state (2 atoms, 6×6×6 k-mesh): 13 s on 16 vCPUs (Intel Xeon).", "Together these used 30 vCPU-minutes."]}}